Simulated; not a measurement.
{"formula": "Sr3MgIrO6", "space_group": "R-3c", "property": "surface energy and work function", "of": {"face": "(0 1 -1 2)", "terminations": ["half a plane of O, with half a plane of O at 0.62 Å and SrMg at 1.14 Å beneath it as cut", "half a plane of O, with half a plane of O at 0.61 Å, Sr at 1.13 Å, O at 1.50 Å, Ir at 1.76 Å, O at 2.02 Å, Sr at 2.39 Å, O at 2.93 Å, O at 3.54 Å and SrMg at 4.08 Å beneath it as cut"]}, "method": {"name": "r²SCAN on a slab", "program": "dft", "known_error": "In our r²SCAN tests on four faces of Fe and Ni, work functions were 0.25 to 1.0 eV too low, and Fe's mean surface energy matched measurement; other magnets' are untested."}, "notes": ["The slab was started in the crystal's magnetic order, and no other was tried at the face.", "The surface stress is rough: in our test on one face of a metal, it went from 0.8 to 1.9 N/m with the mesh and the thickness.", "The moments are sizes, for each element's outermost atoms, however deep those lie. Each is within a sphere whose radius is about 0.4 of its atom's shortest bond, so a change in that bond at the face changes the value by that alone.", "The cut isn't flat, but goes round some atoms.", "The cut breaks 18.7 Sr–O (2.46 to 2.72 Å), 6.2 Mg–O (2.19 Å) and 3.1 Ir–O (2.06 Å) bonds per nm², for the two new faces together.", "The slab's two sides differ, so its energy and stress are their means, and any pair of numbers is in the order of the terminations.", "The slab is bare and stoichiometric. A learned potential (PET-OMat) chose its cut and starting positions, from which r²SCAN relaxed it, with its middle held. A reconstruction may have been missed, and no other thickness was tried.", "The values leave out spin–orbit coupling.", "The remaining notes are on the crystal's structure and ground state.", "The ground state's two gaps alone don't show whether spin–orbit coupling has inverted the bands.", "The magnetic orders were compared without spin–orbit coupling, which is strong on Ir, and can change which is lowest.", "r²SCAN can choose the wrong magnetic order, or give one to a crystal that really has none."], "caution": "Some of these results are doubtful; see the notes after them.", "structure": {"cell": {"a": 9.643, "c": 11.096}, "sites": [["Sr", "18e", 0.3649, 0, 0.25], ["Mg", "6a", 0, 0, 0.25], ["Ir", "6b", 0, 0, 0], ["O", "36f", 0.0205, 0.1718, 0.3847]], "relaxed_in": "r²SCAN", "starting_structure": "a calculated one from the Materials Project", "slab": {"atoms": 66, "thickness_A": 13.9, "surface_cell": {"a": 6.65, "b": 9.65, "gamma": 89.6}}}, "values": {"mean_surface_energy_J_per_m2": 1.26, "work_function_eV": [3.87, 4.13], "mean_tensile_surface_stress_averaged_over_directions_N_per_m": 0.5, "outer_atoms_move_out_from_slab_middle_A": [{"O": -0.44}, {"O": -0.13}], "moment_within_spheres_of_topmost_atoms_μB": [{"Ir": 0.44}, {"Ir": 0.43}], "their_moment_within_spheres_in_the_crystal_μB": [{"Ir": 0.47}, {"Ir": 0.47}]}, "ground_state": {"method": "r²SCAN", "program": "dft", "energy_above_hull_meV_per_atom": 0, "magnetic_order": "ferromagnetic", "kind_of_order_is_decided_in_this_method": false}, "notes_on_the_results": {"notes": ["Relaxing moves O atoms by up to 2.7 Å, so the values are of a face that has rearranged, and may no longer end as it was cut.", "The slab has a gap of 0.14 eV, at whose middle the Fermi level is taken.", "The remaining notes are on the crystal's structure and ground state.", "The magnetic order is undecided, since the lowest states are too close to rank with confidence.", "A distortion to a lower symmetry strains the crystal by up to 1.1% and shifts atoms by up to 0.05 Å, which is averaged out in the structure that is given.", "Without a U, the gap in r²SCAN of a compound with moments on an open d shell can be several times too narrow."]}, "run_times": {"this_property": ["The learned potential PET-OMat, first guess at the structure, which DFT may not use (22 atoms): 7 s on 4 vCPUs (AMD EPYC).", "The learned potential PET-OMat, screening and relaxations of candidate slabs, 4 runs: from 64 s (at most 96 atoms, 1 face) to 7.2 min (at most 96 atoms, 10 faces) on 16 vCPUs, summing to 14 min.", "r²SCAN relaxation in a fixed cell, 3 runs (spin-polarised, cell with vacuum): from 5.2 min (44 atoms, 36 k-points, 7 steps) to 15 min (66 atoms, 24 k-points, 12 steps) on 16 vCPUs (AMD EPYC), summing to 27 min.", "r²SCAN single point, 6 runs (spin-polarised): from 97 s (22 atoms, 810 k-points) to 9.8 min (66 atoms, 54 k-points, cell with vacuum) on 16 vCPUs (AMD EPYC), summing to 26 min.", "r²SCAN single point with band energies, 3 runs (spin-polarised, cell with vacuum): from 4.6 min to 13 min (both of those: 66 atoms, 54 k-points, bands at 17 k-points) on 16 vCPUs (AMD EPYC), summing to 25 min.", "Together these used 25 vCPU-hours.", "These runs were for 3 cuts of its faces together."]}}